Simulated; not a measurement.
{"formula": "ZrZn3", "space_group": "P6_3/mmc", "property": "plasma frequency and Fermi velocity", "method": {"name": "r²SCAN", "program": "The DFT code and BoltzTraP2 26.3.1", "known_error": "In our tests on 28 metals, its plasma frequencies missed the measured ones by 13% in the median and were mostly too high, most of all in the magnets Fe and FeSn, at 1.7 and 2.6 times the measured."}, "notes": ["BoltzTraP2 interpolated the bands from 128 irreducible k-points. The sums over the Fermi surface are at 300 K, without spin–orbit coupling. The plasma frequency is Drude's, unscreened. All electrons are taken to have one mean free path λ, which isn't calculated. Correlations that make electrons heavier are left out."], "values": {"plasma_frequency_eV": 4.16, "rms_fermi_velocity_1e5_m_per_s": 4.96, "resistivity_times_mean_free_path_1e-16_ohm_m2": 15.8, "lowest_plasma_frequency_eV": 4.02, "highest_plasma_frequency_eV": 4.23, "resistivity_times_mean_free_path_along_best_axis_1e-16_ohm_m2": 15.5, "resistivity_times_mean_free_path_along_worst_axis_1e-16_ohm_m2": 16.0}, "structure": {"cell": {"a": 5.851, "c": 4.32}, "sites": [["Zr", "2c", "1/3", "2/3", 0.25], ["Zn", "6h", 0.8437, 0.6874, 0.25]], "relaxed_in": "r²SCAN", "starting_structure": "a calculated one from the Materials Project"}, "ground_state": {"method": "r²SCAN", "program": "dft", "energy_above_hull_meV_per_atom": 0, "magnetic_order": "none"}, "notes_on_the_results": {"notes": ["The plasma frequency is 4.23 eV in the ab plane and 4.02 along c, with a root mean square of 4.16. On their own k-mesh, these sums have 0.43 states per eV and atom at the Fermi level.", "The resistivity times λ is 16.0 × 10⁻¹⁶ Ω m² in the ab plane and 15.5 along c, with a harmonic mean of 15.8."]}, "run_times": {"this_property": ["r²SCAN single point with band energies, 2 runs (8 atoms, 441 k-points): 11 s (bands at 60 k-points) and 12 s (bands at 128 k-points) on 4 vCPUs (AMD EPYC).", "r²SCAN single point with band energies (8 atoms, 441 k-points, bands at 320 k-points): 12 s on 16 vCPUs (AMD EPYC).", "BoltzTraP2, band interpolation and Boltzmann transport, 2 runs (8 atoms, 4 bands): 6 s (60 irreducible k-points) and 6 s (128 irreducible k-points) on 4 vCPUs (Intel Xeon).", "Together these used 5.5 vCPU-minutes."]}}